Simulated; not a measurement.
{"material": "amorphous Ge₂₄Sb₈Te₆₈", "nominal_atomic_percent": {"Ge": 24.0, "Sb": 8.0, "Te": 68.0}, "how_its_cells_were_made": "A learned potential (a NEP) cooled 6 melts of about 100 atoms (starting temperature 1200 K) at 0.7 to 2.1 K/ps, under 0.3 GPa, and another, PET-MAD, annealed them. VASP, in r²SCAN+rVV10 without spin, then relaxed each glass's atoms and volume at 0 K. The melts were cooled under a load, which was chosen to bring six trial glasses near their measured densities. So fast a quench leaves more disorder than a real glass has, and the composition may really crystallise or unmix.", "cell": "Number 4 of 6. One cell's values scatter about the glass's.", "atoms_in_the_cell": {"Ge": 24, "Sb": 8, "Te": 68}, "structure": {"method": "A learned potential's quench, last relaxed in r²SCAN+rVV10 by our DFT code.", "cubic_cell_side_angstrom": 15.055, "positions_angstrom": {"Ge": [[9.96, 14.64, 13.34], [2.47, 7.4, 3.82], [11.76, 11.81, 2.6], [9.36, 5.95, 4.19], [4.1, 1.8, 8.75], [14.89, 10.01, 1.56], [10.52, 9.25, 10.08], [1.99, 4.33, 7.54], [6.86, 7.6, 11.01], [14.72, 6.61, 6.5], [1.33, 13.64, 8.69], [8.83, 11.39, 0.44], [13.92, 10.67, 8.18], [11.48, 2.97, 6.54], [9.12, 7.98, 13.51], [7.18, 11.78, 9.22], [4.81, 2.38, 0.05], [3.04, 4.18, 12.01], [3.7, 14.41, 8.37], [3.8, 10.39, 10.34], [5.82, 7.24, 4.69], [2.08, 4.41, 0.76], [6.25, 0.49, 11.91], [4.22, 10.05, 6.27]], "Sb": [[8.43, 8.49, 6.91], [11.99, 4.93, 10.56], [12.53, 9.92, 5.96], [7.99, 0.96, 5.65], [7.92, 14.91, 0.74], [10.82, 1.09, 9.95], [3.52, 13.57, 1.88], [13.95, 12.66, 12.02]], "Te": [[11.77, 5.03, 4.91], [11.76, 6.1, 0.7], [4.92, 13.15, 10.29], [13.68, 2.59, 1.76], [13.08, 3.04, 8.67], [4.69, 5.6, 10.34], [9.19, 2.04, 3.33], [1.11, 6.62, 8.67], [0.75, 2.22, 14.99], [3.34, 1.65, 12.77], [13.68, 8.43, 9.61], [6.57, 9.77, 4.8], [13.32, 12.36, 4.58], [1.08, 14.22, 11.23], [9.93, 8.45, 4.37], [7.08, 12.77, 6.66], [14.58, 14.75, 7.13], [13.91, 3.51, 12.21], [8.69, 14.38, 10.98], [4.5, 13.72, 6.02], [1.47, 1.22, 3.03], [0.71, 8.35, 14.5], [7.43, 5.52, 5.88], [9.28, 6.93, 9.39], [9.87, 10.8, 7.88], [4.62, 10.89, 1.67], [9.19, 12.28, 2.89], [14.91, 8.64, 4.9], [4.22, 5.04, 14.37], [4.71, 6.57, 2.44], [12.23, 9.58, 1.39], [2.44, 10.99, 14.23], [3.89, 7.27, 6.4], [1.46, 11.12, 7.96], [12.29, 13.67, 0.78], [4.99, 9.24, 12.63], [0.59, 6.37, 1.57], [5.82, 9.48, 8.68], [7.32, 2.05, 14.02], [0.17, 12.41, 0.26], [0.72, 5.52, 12.46], [3.15, 3.58, 3.03], [10.94, 12.08, 13.93], [0.24, 4.23, 5.57], [10.12, 14.25, 6.05], [5.82, 15.01, 2.7], [9.1, 2.78, 7.58], [2.69, 10.18, 3.6], [1.73, 0.96, 5.88], [12.68, 12.58, 9.46], [6.72, 3.34, 2.73], [12.0, 0.93, 4.94], [11.48, 3.37, 0.28], [1.73, 2.61, 9.54], [8.41, 8.85, 0.8], [12.32, 6.97, 7.5], [6.27, 2.44, 10.0], [6.81, 12.64, 14.4], [3.07, 7.76, 11.21], [0.83, 10.24, 11.93], [8.37, 5.4, 1.81], [11.7, 7.32, 13.31], [12.41, 0.29, 12.33], [7.67, 5.91, 13.08], [9.83, 3.3, 11.42], [8.54, 10.0, 11.9], [4.28, 3.3, 6.61], [3.65, 13.86, 14.11]]}}, "density": {"method": "The volume that VASP's r²SCAN+rVV10 gave after the learned potential's quench.", "known_error": "It was about 4% under the measured density in 32 chalcogenide glasses and films.", "g_per_cm3": 5.55}, "thermal_conductivity": {"method": "Calculated by the harmonic theory of Allen and Feldman, in r²SCAN+rVV10 without spin, by our plane-wave PAW DFT code. That relaxed the cell's atoms again at its volume, to 0.003 eV/Å, and found its force constants by perturbation theory, at 300 eV and Γ. They were interpolated to 4×4×4 wavevectors. The long-ranged forces of the Born charges are left out in this cell, and the levels there are smeared by 0.05 eV. A mode's diffusivity sums its couplings to the others by the heat flux, and we gave that sum's delta function a Gaussian's standard deviation of 0.28 meV, which is four spacings of the lower half of the modes. The modes have Bose–Einstein statistics, and the structure is frozen at every temperature. Anharmonicity, the long free paths of sound waves, any electrons' heat and a film's interfaces are left out.", "known_error": "It usually reads low, and it failed its check on changes. For about 35 chalcogenide glasses and films at room temperature, it gave a median of about 0.75 of the measured value, and 0.6 to 1.15 for eight in ten. Most bulk selenides read about 0.7, as did Ge₂Sb₂Te₅, the best-measured film, while one laboratory's films and two Te-rich glasses mostly read high. It followed the changes among bulk Ge–Ga–Se glasses, but among like tellurides it did worse than assuming none. Other temperatures are unchecked, and many such glasses soften or crystallise below 600 K.", "at_300_k_w_per_m_k": 0.14, "along_x_y_and_z_at_300_k_w_per_m_k": [0.152, 0.143, 0.125], "by_temperature_w_per_m_k": {"100 K": 0.132, "150 K": 0.137, "200 K": 0.139, "250 K": 0.139, "300 K": 0.14, "400 K": 0.14, "500 K": 0.141, "600 K": 0.141}, "notes_on_the_results": {"cautions": ["Its response to a field was very uneven, or off by over 10% by the program's estimate, so it was run again without the field."]}}, "notes_on_the_results": {"remarks": ["2 of the 6 melts showed Bragg peaks at first, and ended amorphous only when cooled again, faster."]}, "run_times": ["r²SCAN+rVV10 relaxation, perturbation theory with a field and Allen–Feldman sums in our DFT code (100 atoms): 3,091 s on 16 vCPUs (AMD EPYC).", "r²SCAN+rVV10 relaxation, perturbation theory and Allen–Feldman sums in our DFT code (100 atoms): 2,985 s on 16 vCPUs (AMD EPYC)."]}